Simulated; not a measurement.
{"film": "amorphous In–Ga–Zn oxide (In:Ga:Zn = 1:3:2)", "defect": "a doubly ionised oxygen vacancy", "series": "Oxygen vacancies in whole cells of amorphous In–Ga–Zn oxides, from film to film", "method": "Plane-wave PAW DFT in our DFT code, at the one k-point (¼, ¼, ¼) and at the film's own fixed lattice. r²SCAN found the structures, with the middle of a smooth cutoff at 330 eV in the searches and then at 540 eV. HSE06, DD-PBE0 and HISS are single points at those structures, at 510 eV. DD-PBE0 has 1/ε∞ = 0.294 of exact exchange, by the film's calculated ε∞, and HISS is a double range-separated hybrid. An even number of electrons was relaxed without spin, and then tested for a lower magnetic state in r²SCAN, but not in the hybrids. \"HSE06, relaxed\" has each structure converged again in HSE06. The search alone was at the k-point (½, ½, ½). A site is named by the metals about its O in the perfect film. A vacancy's site is the O's place that is left over when all O are matched to those by the least movement. The vacancy was relaxed at every O, and again with each near O halfway into it. Further starts came from a learned potential, which relaxed nine hard shakes at every O, and annealed the 16 lowest sites for 16 ps at up to 900 K. The neutral vacancy was relaxed at every O and about the lowest ionised forms, with metals drawn together, but had no anneal of its own, which may raise the level. A neutral form counts only if it keeps its electrons, though one that gives them to the conduction band may lie lower. A minimum or a hop wasn't kept if its atoms that move over 0.5 Å (16 or more, for a neutral form) form a chain across the cell, and so join their own images. A glass can relax for good when it's disturbed. So at low or limiting minima the defect was undone and the film relaxed, and any gain of over 0.05 eV was added back there, and at each minimum that is nearer to that film than to the first. That test can miss a gain, so a low site may still owe some of its depth to one. It can also find a gain that a form hadn't taken, which puts that form too high. A vacancy's O was put back in its own place and in other holes, 24 of them for the lowest sites. A minimum's chain across the cell was counted from the first film. But once the search had ended, up to two refused minima of charge +2 were tested further, if they lay over 0.05 eV under the lowest and had no chain as counted from a film that had relaxed for good. Each was kept if it stayed that low after more tests for a gain, and also after allowing for its change against plain vacancies in a cell four times as large. A gain that those tests found was also added back at any kept minimum that is nearer to its film than to every earlier one. The table's energies are r²SCAN single points at 540 eV on the search's structures. An O's lowest minimum may also be one that the search for hops came upon, and the low sites were searched hardest. The cell's lowest were relaxed again at 540 eV. A linear fit of ours, of the hybrids' energies to interatomic distances, then picked any further minima of charge +2 that a hybrid might put under the lowest, and up to three of those were converged too. One was passed over if it lay in another relaxed film, or if its own or a neighbour's undoing showed a gain in r²SCAN, or by that fit one of over half its depth in a hybrid. No value is the fit's. A formation energy has the Fermi level at the same method's conduction edge, with the atoms at rest, counts O from ½O₂ and H from ½H₂, and has Kumagai and Oba's correction for a charge's images, as the mean over the cell's converged structures at that charge. The level is the Fermi level at which the lowest forms that were found at the two charges tie, wherever they lie in the cell. It's counted from that edge, so one in the gap is negative. Lengths, charges and harmonic wavenumbers are r²SCAN's. In, Ga and Zn count as bonded to O within 2.65, 2.35 and 2.5 Å, and to H within 2.45, 2.2 and 2.25. A bond to O is broken or made if it passes that by 0.15 Å on both sides.", "film's_making": "The film is modelled by 8 cubic, periodic and stoichiometric cells of 168 atoms, with no surface and no hydrogen of their own. A learned potential cooled each from a melt, at 10 K/ps from 1,900 to 700 K, at no pressure. r²SCAN relaxed the cells to zero pressure, though a cube keeps a shear stress of about 1 GPa, and aged them: it put a vacancy (neutral, and +2) or a proton at each O, or a hydride beside each metal atom, relaxed, undid that and relaxed again, and kept any form that was over 0.04 eV lower with no O–O or metal–metal bond. A wider search can still find lower ones. A sputtered or ALD film isn't made so, and its structure may differ.", "known_errors": "In six cells of different compositions, r²SCAN's search for the ionised vacancy went on with more starts at every O, about 65% more hops and a longer anneal at 1,000 K, which lowered the lowest site in two, by 0.05 and 0.15 eV (2 and 10% of the long-range barrier). None of those cells was of lowered density. A minimum that is nearer to several relaxed films than to the first takes the greatest of their gains, which may be too much. At the search's own sites every method takes r²SCAN's gain, which the lowest has in about a third of the cells. Some of a site's depth in a hybrid may be a gain of the film's that r²SCAN lacks. The remaining tests were of defects at single sites in such films. Forms in five compositions were relaxed again in cells eight times as large, in r²SCAN at the lower cutoff and with no new search. Some bare vacancies then gave their electrons to the band, and fell by 0.4 to 1.5 eV (30% of r²SCAN's gap or more), so the small cell can hold forms that a film wouldn't. They were all three neutral ones whose filled level lay within 0.3 eV of the conduction edge, three of 13 from there to 0.7, and seven of nine at +1 within 0.6, but none of 13 deeper forms. With electrons kept at the defect, 39 levels moved by 0.05 eV (root mean square; 4% of that gap), and 81 formation energies by 0.06, but 20 others, in which more than five atoms move over 0.5 Å, by 0.18 (15%). At the same structures, 16 r²SCAN levels differed in VASP by 0.04 eV, and 40 formation energies by 0.07 (root mean squares; 3 and 5% of the gap). From each method's conduction edge, 29 levels lay on average 0.57 eV higher in r²SCAN than in the RPA with G₀W₀'s edge, and 0.40 higher in HSE06 (19 and 14% of G₀W₀'s gap). DD-PBE0's and HISS's differed from the RPA's by 2 and 5% of it (root mean squares), though their gaps are 17% wider.", "lab_check": "We found no measured thermodynamic level or formation energy of this defect in an amorphous film, so those and their trends with composition are unchecked. In crystalline ZnO, each method makes the vacancy deep, with no stable +1 charge, as is observed. Its filled level's depth there was 32% (1.0 eV) less than its absorption peak's energy in HSE06, which misses our bar of 0.8 eV, and 9 to 11% less in DD-PBE0 and HISS. With no bar set, 53 neutral vacancies' filled levels in amorphous InGaZnO₄ were compared with the mean optical depths of states in two sorts of transistor, which were put down to vacancies only by comparison with DFT. On average HSE06's were 17 and 31% too shallow, DD-PBE0's 36 and 13% too deep, and HISS's within 15%. HSE06's gap of amorphous InGaZnO₄ is 21% under measured ones, and DD-PBE0's and HISS's are 8 to 9% over.", "cell": {"name": "cell 7", "atoms": "In12 Ga36 Zn24 O96", "side_Å": 12.93, "film's_density_g/cm³": 5.48, "defects_per_cm³": "5e+20"}, "table_in_r²SCAN": {"columns": "the O that was taken out and its metals; after a plain relaxation, the O whose place is vacant, the furthest move of an atom in Å and the energy; and the energy of the lowest minimum that was found with the first O's place vacant. Energies are in eV, over the table's lowest.", "rows": ["72 Ga2Zn 96 2.1 1.61 none", "73 InGa2Zn 73 1.0 2.29 2.29", "74 InGa2 74 2.0 1.13 1.13", "75 InGa2 75 0.9 1.71 1.52", "76 Ga3 76 0.7 3.07 3.07", "77 Ga2Zn 77 1.2 1.37 1.37", "78 InGaZn2 78 1.1 1.43 1.31", "79 Ga2Zn 139 1.8 1.41 1.42", "80 In2Ga 80 1.0 1.29 1.29", "81 InGaZn 81 0.9 1.07 1.00", "82 GaZn3 82 0.8 0.00 0.00", "83 GaZn3 83 1.4 2.01 2.01", "84 In2Ga 84 1.2 1.63 1.20", "85 InGaZn 85 0.6 2.42 1.78", "86 InGaZn 86 0.9 0.93 0.93", "87 InZn3 87 0.6 1.22 1.22", "88 Ga2Zn 88 1.1 1.74 1.72", "89 Ga2Zn 89 0.8 1.88 1.88", "90 InZn2 90 1.1 1.10 1.01", "91 InGaZn 91 0.9 2.07 2.07", "92 Ga2Zn2 139 1.5 1.05 1.76", "93 InGaZn2 82 2.6 0.00 1.95", "94 InGaZn2 94 0.9 0.37 0.34", "95 In2Zn 95 0.8 1.94 1.93", "96 Ga2Zn 96 0.7 1.27 1.27", "97 InGaZn 97 0.9 2.13 2.12", "98 InGa2 98 1.0 1.47 1.47", "99 InGaZn 99 0.8 0.40 0.03", "100 InGa2 128 2.1 0.92 1.99", "101 GaZn2 101 0.8 1.63 1.07", "102 Zn4 102 1.4 0.30 0.29", "103 Ga2Zn 103 1.2 2.47 2.43", "104 Ga2Zn 138 3.2 0.79 none", "105 InGa2 105 1.1 1.45 1.45", "106 In2GaZn 106 0.9 1.34 1.34", "107 InGa2 101 2.5 1.07 1.88", "108 Ga2Zn 108 0.9 2.16 2.16", "109 InGaZn 109 0.7 1.31 1.15", "110 InGaZn2 110 0.7 2.70 1.76", "111 Ga2Zn 111 0.9 1.51 1.51", "112 InGa2Zn 112 0.7 3.13 3.13", "113 InGaZn 113 0.9 0.75 0.12", "114 InGaZn2 114 0.9 1.32 1.10", "115 Ga2 115 1.1 1.97 1.49", "116 In2Zn2 116 0.7 2.17 2.03", "117 GaZn2 117 1.4 1.72 1.72", "118 InGaZn2 118 1.0 2.03 1.46", "119 InGa2Zn 119 1.3 1.26 1.26", "120 InGa2 120 0.6 3.27 2.22", "121 Ga2Zn 121 0.8 2.18 1.76", "122 Ga3 122 1.4 1.31 1.31", "123 Ga2Zn 123 0.9 2.23 2.23", "124 InGaZn2 124 1.1 2.56 2.56", "125 InGaZn 125 0.6 1.81 1.81", "126 Ga2Zn 126 0.8 1.14 0.89", "127 Ga2Zn2 128 1.6 0.78 1.33", "128 Ga2Zn 128 1.1 0.93 0.77", "129 Ga3 129 0.8 2.62 2.37", "130 InGaZn2 130 0.8 1.67 1.67", "131 InGa2Zn 131 0.7 1.01 0.32", "132 Ga3 133 1.9 1.52 2.16", "133 Ga2Zn 133 0.9 0.92 0.92", "134 Ga2Zn 134 1.1 2.40 2.34", "135 In2Zn 135 0.7 1.12 1.12", "136 In2Ga 136 0.8 0.96 0.66", "137 In2Ga 137 1.3 0.91 0.61", "138 Ga2Zn 138 1.1 0.79 0.65", "139 GaZn2 139 0.8 0.87 0.87", "140 GaZn2 140 0.8 1.48 1.19", "141 InGa2Zn 141 0.8 1.61 1.61", "142 InGa2 142 0.9 1.94 1.94", "143 InGaZn 143 1.5 2.07 2.07", "144 GaZn2 144 0.8 1.96 1.92", "145 InGa2 145 0.9 1.64 1.37", "146 Ga3 146 0.8 1.36 0.35", "147 InGa2 147 0.8 1.78 1.62", "148 InGa2 148 1.1 1.63 1.63", "149 Ga2Zn 149 1.0 0.97 0.97", "150 Ga2Zn 150 0.9 1.80 1.80", "151 InGa2 151 1.2 1.68 1.68", "152 Ga3Zn 152 0.6 0.83 0.83", "153 Ga2Zn 153 0.6 2.88 1.76", "154 InZn2 154 1.0 1.77 1.77", "155 Ga3Zn 155 0.6 0.76 0.64", "156 Ga3 156 1.2 1.40 1.40", "157 Ga2Zn 157 1.2 2.27 2.26", "158 InGaZn 158 1.2 1.77 1.77", "159 In2Zn2 159 1.0 0.59 0.55", "160 InGa2 160 0.9 1.96 1.67", "161 Ga2Zn 161 1.2 3.65 3.65", "162 InGaZn 162 0.9 1.88 1.06", "163 InZn3 163 0.9 0.99 0.67", "164 InGa2 147 2.1 1.62 none", "165 Ga3 165 1.0 1.51 1.51", "166 Ga3 166 1.4 1.73 1.73", "167 Ga2Zn 167 1.1 1.58 1.02"], "after_a_plain_relaxation": {"mean_eV": 1.56, "standard_deviation_eV": 0.68, "mean_by_metals_eV": {"In2Ga": "1.20 at 4 sites", "InGaZn2": "1.51 at 8 sites", "GaZn2": "1.53 at 5 sites", "InGaZn": "1.55 at 12 sites", "InGa2": "1.66 at 14 sites", "Ga2Zn": "1.74 at 23 sites", "Ga3": "1.82 at 8 sites", "InGa2Zn": "1.86 at 5 sites"}}}, "cell's_gap_eV": {"r²SCAN": 1.64, "HSE06": 2.83, "DD-PBE0": 3.98, "HISS": 3.75, "HSE06, relaxed": 2.88}, "lowest_at_charge_+2": [{"site": "O 82 (GaZn3)", "its_metals_in_the_perfect_film_(and_how_many_O_each_has)": "Ga at 1.87 Å (4 O), Zn at 1.93 Å (4 O), Zn at 1.98 Å (4 O), Zn at 2.43 Å (5 O)", "film's_change": {"furthest_move": "Ga by 0.83 Å", "move_over_0.5_Å": "1 Ga and 1 Zn", "bonds_made": "1 Ga–O"}, "atoms_within_3.5_Å_xyz": "Zn -1.29 -0.15 -1.92; Zn 0.16 1.96 1.61; Zn 0.19 -2.60 -0.01; O 1.77 -1.74 0.80; O 1.85 1.27 1.37; Ga 2.65 -0.09 0.49; O -0.98 -1.99 -1.55; O -2.84 -0.59 0.81; O 2.74 0.16 -1.30; O 0.20 0.32 -3.08; O -2.40 1.30 -1.70; O -1.32 1.35 2.64; Zn 1.78 -0.76 -2.75", "formation_energy_eV": {"r²SCAN": 2.99, "HSE06": 3.31, "DD-PBE0": 4.31, "HISS": 4.32, "HSE06, relaxed": 3.37}}, {"site": "O 99 (InGaZn)", "its_metals_in_the_perfect_film_(and_how_many_O_each_has)": "Ga at 1.87 Å (5 O), Zn at 1.90 Å (4 O), In at 2.05 Å (6 O)", "film's_change": {"furthest_move": "O by 1.36 Å", "move_over_0.5_Å": "7 O, 1 Ga and 1 Zn", "bonds_broken": "3 Ga–O and 3 Zn–O", "bonds_made": "2 In–O, 1 Ga–O and 2 Zn–O"}, "atoms_within_3.5_Å_xyz": "O 0.92 -0.03 -0.94; Ga 0.84 -1.75 -0.45; In 1.78 1.40 0.22; O -0.86 -2.31 -0.10; O -1.57 2.15 -0.34; Zn -1.80 -1.45 1.41; Zn 0.63 0.95 -2.62; O 2.00 0.47 2.18; O -2.54 0.30 1.85; O 2.11 -2.21 0.86; O 0.97 2.60 -1.68; O -0.64 -1.60 2.90; Ga -2.49 -2.03 -1.22; Ga -2.48 2.07 1.24", "formation_energy_eV": {"r²SCAN": 3.02, "HSE06": 3.36, "DD-PBE0": 4.38, "HISS": 4.32, "HSE06, relaxed": 3.41}}, {"site": "O 113 (InGaZn)", "its_metals_in_the_perfect_film_(and_how_many_O_each_has)": "Ga at 1.81 Å (4 O), Zn at 1.97 Å (4 O), In at 2.08 Å (5 O)", "film's_change": {"furthest_move": "O by 1.35 Å", "move_over_0.5_Å": "4 O and 2 Ga", "bonds_broken": "2 Ga–O and 1 Zn–O", "bonds_made": "3 Ga–O"}, "atoms_within_3.5_Å_xyz": "O 1.05 -1.24 0.38; Ga 0.14 -1.52 -1.19; In 0.93 -0.04 2.06; O -1.55 -0.95 -1.48; Zn -2.31 0.31 -0.42; O -0.88 0.93 2.26; O 2.23 2.06 0.01; O -2.17 2.16 -0.89; O 0.96 -1.34 -2.81; O -0.17 -3.34 -0.75; O 0.29 -1.86 2.93", "formation_energy_eV": {"r²SCAN": 3.1, "HSE06": 3.35, "DD-PBE0": 4.32, "HISS": 4.25, "HSE06, relaxed": 3.4}}], "lowest_at_charge_0,_from_216_starts": [{"site": "O 91 (InGaZn)", "trapped_electrons": {"in_a_bond_whose_level_is_mixed_with_r²SCAN's_highest_valence_state,_or_lies_under_it": "In with 3 O (and gains 0.63 e), Ga with 3 O (and gains 0.54 e)", "closest_of_those_metals": "In–Ga at 2.56 Å, against 3.30 in the perfect film"}, "film's_change": {"furthest_move": "Zn by 0.69 Å", "move_over_0.5_Å": "1 Zn and 1 In", "bonds_made": "2 Zn–O"}, "atoms_within_3.5_Å_xyz": "In 0.43 -0.78 1.13; Ga -0.47 -0.86 -1.27; Zn 0.54 2.63 -0.28; O 0.75 -0.49 -2.61; O -1.91 0.03 -2.07; O -1.30 2.54 -0.01; O -0.01 -0.04 3.00; O 2.55 -0.71 1.50; O 1.25 2.39 1.63; O -0.84 -2.68 -1.48; O 2.24 2.13 -1.05; O -0.19 -2.77 1.78; Ga 2.01 0.93 -2.46", "formation_energy_eV": {"r²SCAN": 2.48, "HSE06": 2.32, "DD-PBE0": 2.41, "HISS": 2.74, "HSE06, relaxed": 2.32}}, {"site": "O 91 (InGaZn)", "trapped_electrons": {"of_the_highest_filled_level": "In with 3 O has 11% (and gains 0.62 e), Ga with 3 O has 10% (and gains 0.54 e)", "closest_of_those_metals": "In–Ga at 2.55 Å, against 3.30 in the perfect film"}, "film's_change": {"furthest_move": "O by 0.90 Å", "move_over_0.5_Å": "1 O, 3 Zn, 1 Ga and 1 In", "bonds_broken": "1 Ga–O and 2 Zn–O", "bonds_made": "1 In–O, 1 Ga–O and 3 Zn–O"}, "atoms_within_3.5_Å_xyz": "In 0.37 -0.74 1.17; Ga -0.55 -0.79 -1.21; O 0.61 -0.35 -2.57; Zn 0.52 2.69 -0.32; O -1.97 0.14 -2.01; O -1.31 2.55 0.01; O -0.16 0.00 3.02; O 2.51 -0.68 1.56; O -0.92 -2.60 -1.47; O 1.22 2.41 1.64; Ga 1.99 0.96 -2.39; O -0.26 -2.74 1.78; O 2.25 2.19 -1.01; O 3.11 -0.53 -1.47", "formation_energy_eV": {"r²SCAN": 2.63, "HSE06": 2.46, "DD-PBE0": 2.55, "HISS": 2.86, "HSE06, relaxed": 2.45}}], "level_(+2/0)_from_the_conduction_edge_eV": {"r²SCAN": -0.25, "HSE06": -0.49, "DD-PBE0": -0.95, "HISS": -0.75, "HSE06, relaxed": -0.52}, "methods_agree_on_its_sign": true, "notes": ["The defect was undone at 39 minima of charge +2, and the film gained under 0.05 eV at each."], "run_times": ["rough r²SCAN relaxations of a search, in our DFT code, 94 runs (167 atoms): 55 to 680 s each on 8 vCPUs (AMD EPYC, Intel Xeon).", "relaxations with a learned potential, and not DFT, 2 runs (167 atoms): 95 to 97 s each on one shared H100.", "anneals by molecular dynamics, and relaxations with a learned potential, and not DFT, 2 runs (167 atoms): 309 to 358 s each on one shared H100.", "r²SCAN single points at the search's sites, with the search for lower states, in our DFT code, 6 runs (167 atoms): 80 to 116 s each on one H200.", "rough r²SCAN relaxations of a search, in our DFT code, 28 runs (167 to 168 atoms): 10 to 55 s each on one H200.", "r²SCAN relaxation and single point, in our DFT code, 8 runs (167 to 168 atoms): 12 to 21 s each on one H200.", "single points in HSE06, DD-PBE0, HISS, with the search for lower states, in our DFT code, 19 runs (167 to 168 atoms): 36 to 66 s each on one H200.", "HSE06 relaxation and single point, in our DFT code, 9 runs (167 to 168 atoms): 20 to 30 s each on one H200.", "single points in r²SCAN, HSE06, DD-PBE0, HISS, with the search for lower states, in our DFT code (168 atoms): 137 s on one H200.", "single points in HSE06, with the search for lower states, in our DFT code (168 atoms): 41 s on one H200.", "the whole cell's rough r²SCAN force constants, by finite differences, in our DFT code, 14 runs (167 atoms): 120 to 195 s each on one H200.", "r²SCAN relaxation and single point, in our DFT code (167 atoms): 13 s on one H100.", "single points in HSE06, DD-PBE0, HISS, with the search for lower states, in our DFT code (167 atoms): 48 s on one H100.", "the whole cell's rough r²SCAN force constants, by finite differences, in our DFT code, 2 runs (167 atoms): 120 to 157 s each on one H100.", "r²SCAN saddle search and single point, in our DFT code, 11 runs (167 atoms): 12 to 19 s each on one H200.", "HSE06 saddle search and single point, in our DFT code, 9 runs (167 atoms): 26 to 36 s each on one H200.", "HSE06 saddle search and single point, in our DFT code (167 atoms): 30 s on one H100.", "the molecule O₂ in each method, in our DFT code (2 atoms): 68 s on one H200."]}